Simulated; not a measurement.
{"formula": "SrGe(PO4)2", "space_group": "C2/c", "property": "effective masses", "method": {"name": "r²SCAN without spin–orbit coupling or phonons, as the bare bands' conductivity masses, averaged over each edge's carriers at 300 K", "program": "The DFT code and BoltzTraP2 26.3.1", "known_error": "In our tests against HSE06 with spin–orbit coupling, r²SCAN's mean masses were 8% off for the electrons of 12 semiconductors and 13% off for the holes of nine, which were mostly too light."}, "notes": ["A carrier's mass is the harmonic mean over directions.", "The distance to the next band is the least at one k-point, among the states within 0.1 eV of the edge.", "Coordinates of k are in the reciprocal axes of the conventional cell.", "The remaining notes are on the crystal's structure and ground state.", "The gap in r²SCAN is typically 20 to 30% too narrow, by our tests."], "values": {"electron_mass_mₑ": 0.67, "electron_masses_by_direction_mₑ": {"along b": 0.49, "at 32° from the normal to the bc plane": 0.77, "at 32° from c": 0.89}, "electron_density_of_states_mass_mₑ": 0.67, "effective_density_of_conduction_states_at_300_K_per_cm3": 1.4e+19, "conduction_bottom_at": "Γ", "distance_to_the_next_conduction_band_eV": 0.27, "hole_mass_mₑ": 2.2, "hole_masses_by_direction_mₑ": {"at 28° from the normal to the ab plane": 1.4, "along b": 1.8, "at 28° from a": 10}, "hole_density_of_states_mass_mₑ": 2.8, "effective_density_of_valence_states_at_300_K_per_cm3": 1.2e+20, "valence_top_at": "zone-boundary point k = (1, 0, 0)", "distance_to_the_next_valence_band_eV": 0.0}, "structure": {"cell": {"a": 16.241, "b": 5.077, "c": 7.898, "beta": 115.28}, "sites": [["Sr", "4e", 0, 0.6979, 0.25], ["Ge", "4c", 0.25, 0.25, 0], ["P", "8f", 0.1473, 0.2411, 0.263], ["O", "8f", 0.0524, 0.2731, 0.1097], ["O", "8f", 0.1505, 0.0219, 0.8683], ["O", "8f", 0.1645, 0.4723, 0.404], ["O", "8f", 0.2252, 0.2345, 0.2043]], "relaxed_in": "r²SCAN", "starting_structure": "a measured one from the Crystallography Open Database"}, "ground_state": {"method": "r²SCAN", "program": "dft", "energy_above_hull_meV_per_atom": 0, "magnetic_order": "none"}, "run_times": {"this_property": ["r²SCAN single point with band energies, 5 runs (24 atoms, 36 k-points): from 9 s (bands at 59 k-points) to 22 s (bands at 320 k-points) on 16 vCPUs (AMD EPYC), summing to 75 s.", "BoltzTraP2, band interpolation and Boltzmann transport (24 atoms, 6 bands, 457 irreducible k-points): 8 s on 4 vCPUs (AMD EPYC).", "Together these used 21 vCPU-minutes."]}}